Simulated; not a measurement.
{"series": "A molecule breaks one of a surface atom's bonds (the proton's relay: none; the surface: amorphous SiO₂ with 4.1 OH per nm²; the site: 1; the bond: to *O (a back bond); the atom's end groups: F; the atom's bonds to the solid: 3)", "what_changes": "the etchant", "about": "These values are gathered from the members' own records, and the series may have further members that aren't given here. A pair of members is compared in the methods that have both. The methods disagree on it if two put it in opposite orders, each by more than any stated margin, and it's otherwise too close to tell if one is within that margin. Signs are counted likewise. A percentage is null where the mean size is within the margin. Agreement between methods doesn't show that they're right.", "quantities": [{"quantity": "the barrier from the lowest earlier minimum on the surface to the saddle, in eV", "methods_and_checks": ["Plane-wave PAW DFT on slabs in the DFT code, with no zero-point terms. A learned potential proposed the structures, r²SCAN+rVV10 converged them, and any other method is a single point on those. Where 17 saddles from the same search were set against experiments, mostly for small molecules on silicon and metals, r²SCAN+rVV10's energy from the gas was off by 0.38 eV on average (70% of their mean size), and too low in 16. Against seven measured activation energies of eliminations from silanes, halodisilanes and germanes in the gas, r²SCAN+rVV10 with zero-point terms was off by 0.18 eV on average (8%), and missed our mark on the changes between like reactions (0.28 eV off, or about 100% of their mean size). On those molecules ωB97M-V (7%) and CCSD(T) (5%) met our marks. The highest step of one atom's removal didn't predict the measured activation energies of eight whole etches of Si and SiO₂, and missed our mark. Three of those, all by halogens or their atoms, had a stage for which no path to a stable product was found, and the other five were off by 0.8 eV on average (about 80%). RPBE has no dispersion term, so can put a state that dispersion binds, as it does a large adsorbed molecule, far too high. The methods' agreement is therefore also counted without it. A value “on a cluster” is a hybrid's on the slab, corrected to the named method on a cluster that is cut from it, and so isn't independent of that hybrid's."], "members": [{"member": "HCl", "note": "Its own record lists a doubt. It counts from a form of the surface 0.24 eV below the prepared one.", "r²SCAN+rVV10": 1.32, "CCSD(T) on a cluster": 1.47, "HSE06-D3(BJ)": 1.33, "rev-vdW-DF2": 1.27, "RPBE": 1.41, "ωB97M-V": 1.34}, {"member": "HF", "note": "Its own record lists a doubt. It counts from a form of the surface 0.24 eV below the prepared one.", "r²SCAN+rVV10": 1.4, "CCSD(T) on a cluster": 1.5, "HSE06-D3(BJ)": 1.43, "rev-vdW-DF2": 1.32, "RPBE": 1.33, "ωB97M-V": 1.42}, {"member": "H₂O", "note": "Its own record lists a doubt. It counts from a form of the surface 0.13 eV below the prepared one.", "r²SCAN+rVV10": 1.32, "CCSD(T) on a cluster": 1.48, "HSE06-D3(BJ)": 1.28, "rev-vdW-DF2": 1.2, "RPBE": 1.15, "ωB97M-V": 1.37}], "agreement": {"margin": 0.03, "all methods but CCSD(T) on a cluster and RPBE": {"on_each_member's_sign": {"agree": 3, "disagree": 0}, "on_each_pair's_order": {"agree": 2, "disagree": 0, "too_close_to_tell": 1}}, "all methods": {"on_each_member's_sign": {"agree": 3, "disagree": 0}, "on_each_pair's_order": {"agree": 0, "disagree": 1, "too_close_to_tell": 2}}, "HSE06-D3(BJ) against r²SCAN+rVV10": {"on_each_member's_sign": {"agree": 3, "disagree": 0}, "on_each_pair's_order": {"agree": 2, "disagree": 0, "too_close_to_tell": 1}, "mean_difference": 0.0, "mean_absolute_difference_as_percent_of_the_mean_size": 2.0, "mean_absolute_difference_in_changes_between_members_as_percent_of_their_mean_size": 87.5}, "rev-vdW-DF2 against r²SCAN+rVV10": {"on_each_member's_sign": {"agree": 3, "disagree": 0}, "on_each_pair's_order": {"agree": 2, "disagree": 0, "too_close_to_tell": 1}, "mean_difference": -0.0833, "mean_absolute_difference_as_percent_of_the_mean_size": 6.2, "mean_absolute_difference_in_changes_between_members_as_percent_of_their_mean_size": 87.5}, "ωB97M-V against r²SCAN+rVV10": {"on_each_member's_sign": {"agree": 3, "disagree": 0}, "on_each_pair's_order": {"agree": 2, "disagree": 0, "too_close_to_tell": 1}, "mean_difference": 0.03, "mean_absolute_difference_as_percent_of_the_mean_size": 2.2, "mean_absolute_difference_in_changes_between_members_as_percent_of_their_mean_size": 37.5}, "CCSD(T) on a cluster against r²SCAN+rVV10": {"on_each_member's_sign": {"agree": 3, "disagree": 0}, "on_each_pair's_order": {"agree": 0, "disagree": 0, "too_close_to_tell": 3}, "mean_difference": 0.137, "mean_absolute_difference_as_percent_of_the_mean_size": 10.1, "mean_absolute_difference_in_changes_between_members_as_percent_of_their_mean_size": 75.0}, "RPBE against r²SCAN+rVV10": {"on_each_member's_sign": {"agree": 3, "disagree": 0}, "on_each_pair's_order": {"agree": 1, "disagree": 1, "too_close_to_tell": 1}, "mean_difference": -0.05, "mean_absolute_difference_as_percent_of_the_mean_size": 8.2, "mean_absolute_difference_in_changes_between_members_as_percent_of_their_mean_size": 325.0}}}, {"quantity": "the largest rise on the whole way from the reactants to the products, any desorption included, in eV", "methods_and_checks": ["Plane-wave PAW DFT on slabs in the DFT code, with no zero-point terms. A learned potential proposed the structures, r²SCAN+rVV10 converged them, and any other method is a single point on those. Where 17 saddles from the same search were set against experiments, mostly for small molecules on silicon and metals, r²SCAN+rVV10's energy from the gas was off by 0.38 eV on average (70% of their mean size), and too low in 16. Against seven measured activation energies of eliminations from silanes, halodisilanes and germanes in the gas, r²SCAN+rVV10 with zero-point terms was off by 0.18 eV on average (8%), and missed our mark on the changes between like reactions (0.28 eV off, or about 100% of their mean size). On those molecules ωB97M-V (7%) and CCSD(T) (5%) met our marks. The highest step of one atom's removal didn't predict the measured activation energies of eight whole etches of Si and SiO₂, and missed our mark. Three of those, all by halogens or their atoms, had a stage for which no path to a stable product was found, and the other five were off by 0.8 eV on average (about 80%). RPBE has no dispersion term, so can put a state that dispersion binds, as it does a large adsorbed molecule, far too high. The methods' agreement is therefore also counted without it. A value “on a cluster” is a hybrid's on the slab, corrected to the named method on a cluster that is cut from it, and so isn't independent of that hybrid's."], "members": [{"member": "HCl", "note": "Its own record lists a doubt. It counts from a form of the surface 0.24 eV below the prepared one.", "r²SCAN+rVV10": 1.32, "CCSD(T) on a cluster": 1.47, "HSE06-D3(BJ)": 1.33, "rev-vdW-DF2": 1.27, "RPBE": 1.41, "ωB97M-V": 1.34}, {"member": "HF", "note": "Its own record lists a doubt. It counts from a form of the surface 0.24 eV below the prepared one.", "r²SCAN+rVV10": 1.4, "CCSD(T) on a cluster": 1.5, "HSE06-D3(BJ)": 1.43, "rev-vdW-DF2": 1.32, "RPBE": 1.33, "ωB97M-V": 1.42}, {"member": "H₂O", "note": "Its own record lists a doubt. It counts from a form of the surface 0.13 eV below the prepared one.", "r²SCAN+rVV10": 1.32, "CCSD(T) on a cluster": 1.48, "HSE06-D3(BJ)": 1.28, "rev-vdW-DF2": 1.2, "RPBE": 1.15, "ωB97M-V": 1.37}], "agreement": {"margin": 0.03, "all methods but CCSD(T) on a cluster and RPBE": {"on_each_member's_sign": {"agree": 3, "disagree": 0}, "on_each_pair's_order": {"agree": 2, "disagree": 0, "too_close_to_tell": 1}}, "all methods": {"on_each_member's_sign": {"agree": 3, "disagree": 0}, "on_each_pair's_order": {"agree": 0, "disagree": 1, "too_close_to_tell": 2}}, "HSE06-D3(BJ) against r²SCAN+rVV10": {"on_each_member's_sign": {"agree": 3, "disagree": 0}, "on_each_pair's_order": {"agree": 2, "disagree": 0, "too_close_to_tell": 1}, "mean_difference": 0.0, "mean_absolute_difference_as_percent_of_the_mean_size": 2.0, "mean_absolute_difference_in_changes_between_members_as_percent_of_their_mean_size": 87.5}, "rev-vdW-DF2 against r²SCAN+rVV10": {"on_each_member's_sign": {"agree": 3, "disagree": 0}, "on_each_pair's_order": {"agree": 2, "disagree": 0, "too_close_to_tell": 1}, "mean_difference": -0.0833, "mean_absolute_difference_as_percent_of_the_mean_size": 6.2, "mean_absolute_difference_in_changes_between_members_as_percent_of_their_mean_size": 87.5}, "ωB97M-V against r²SCAN+rVV10": {"on_each_member's_sign": {"agree": 3, "disagree": 0}, "on_each_pair's_order": {"agree": 2, "disagree": 0, "too_close_to_tell": 1}, "mean_difference": 0.03, "mean_absolute_difference_as_percent_of_the_mean_size": 2.2, "mean_absolute_difference_in_changes_between_members_as_percent_of_their_mean_size": 37.5}, "CCSD(T) on a cluster against r²SCAN+rVV10": {"on_each_member's_sign": {"agree": 3, "disagree": 0}, "on_each_pair's_order": {"agree": 0, "disagree": 0, "too_close_to_tell": 3}, "mean_difference": 0.137, "mean_absolute_difference_as_percent_of_the_mean_size": 10.1, "mean_absolute_difference_in_changes_between_members_as_percent_of_their_mean_size": 75.0}, "RPBE against r²SCAN+rVV10": {"on_each_member's_sign": {"agree": 3, "disagree": 0}, "on_each_pair's_order": {"agree": 1, "disagree": 1, "too_close_to_tell": 1}, "mean_difference": -0.05, "mean_absolute_difference_as_percent_of_the_mean_size": 8.2, "mean_absolute_difference_in_changes_between_members_as_percent_of_their_mean_size": 325.0}}}, {"quantity": "the saddle's energy from the gas, in eV", "methods_and_checks": ["Plane-wave PAW DFT on slabs in the DFT code, with no zero-point terms. A learned potential proposed the structures, r²SCAN+rVV10 converged them, and any other method is a single point on those. Where 17 saddles from the same search were set against experiments, mostly for small molecules on silicon and metals, r²SCAN+rVV10's energy from the gas was off by 0.38 eV on average (70% of their mean size), and too low in 16. Against seven measured activation energies of eliminations from silanes, halodisilanes and germanes in the gas, r²SCAN+rVV10 with zero-point terms was off by 0.18 eV on average (8%), and missed our mark on the changes between like reactions (0.28 eV off, or about 100% of their mean size). On those molecules ωB97M-V (7%) and CCSD(T) (5%) met our marks. The highest step of one atom's removal didn't predict the measured activation energies of eight whole etches of Si and SiO₂, and missed our mark. Three of those, all by halogens or their atoms, had a stage for which no path to a stable product was found, and the other five were off by 0.8 eV on average (about 80%). RPBE has no dispersion term, so can put a state that dispersion binds, as it does a large adsorbed molecule, far too high. The methods' agreement is therefore also counted without it. A value “on a cluster” is a hybrid's on the slab, corrected to the named method on a cluster that is cut from it, and so isn't independent of that hybrid's."], "members": [{"member": "HCl", "note": "Its own record lists a doubt. It counts from a form of the surface 0.24 eV below the prepared one.", "r²SCAN+rVV10": 0.98, "CCSD(T) on a cluster": 1.21, "HSE06-D3(BJ)": 1.0, "rev-vdW-DF2": 0.98, "RPBE": 1.41, "ωB97M-V": 1.08}, {"member": "HF", "note": "Its own record lists a doubt. It counts from a form of the surface 0.24 eV below the prepared one.", "r²SCAN+rVV10": 0.75, "CCSD(T) on a cluster": 1.0, "HSE06-D3(BJ)": 0.9, "rev-vdW-DF2": 0.79, "RPBE": 1.16, "ωB97M-V": 0.88}, {"member": "H₂O", "note": "Its own record lists a doubt. It counts from a form of the surface 0.13 eV below the prepared one. ", "r²SCAN+rVV10": 0.62, "CCSD(T) on a cluster": 0.87, "HSE06-D3(BJ)": 0.63, "rev-vdW-DF2": 0.56, "RPBE": 0.87, "ωB97M-V": 0.74}], "agreement": {"margin": 0.03, "all methods but CCSD(T) on a cluster and RPBE": {"on_each_member's_sign": {"agree": 3, "disagree": 0}, "on_each_pair's_order": {"agree": 3, "disagree": 0}}, "all methods": {"on_each_member's_sign": {"agree": 3, "disagree": 0}, "on_each_pair's_order": {"agree": 3, "disagree": 0}}, "HSE06-D3(BJ) against r²SCAN+rVV10": {"on_each_member's_sign": {"agree": 3, "disagree": 0}, "on_each_pair's_order": {"agree": 3, "disagree": 0}, "mean_difference": 0.06, "mean_absolute_difference_as_percent_of_the_mean_size": 7.7, "mean_absolute_difference_in_changes_between_members_as_percent_of_their_mean_size": 38.9}, "rev-vdW-DF2 against r²SCAN+rVV10": {"on_each_member's_sign": {"agree": 3, "disagree": 0}, "on_each_pair's_order": {"agree": 3, "disagree": 0}, "mean_difference": -0.00667, "mean_absolute_difference_as_percent_of_the_mean_size": 4.3, "mean_absolute_difference_in_changes_between_members_as_percent_of_their_mean_size": 27.8}, "ωB97M-V against r²SCAN+rVV10": {"on_each_member's_sign": {"agree": 3, "disagree": 0}, "on_each_pair's_order": {"agree": 3, "disagree": 0}, "mean_difference": 0.117, "mean_absolute_difference_as_percent_of_the_mean_size": 14.9, "mean_absolute_difference_in_changes_between_members_as_percent_of_their_mean_size": 8.3}, "CCSD(T) on a cluster against r²SCAN+rVV10": {"on_each_member's_sign": {"agree": 3, "disagree": 0}, "on_each_pair's_order": {"agree": 3, "disagree": 0}, "mean_difference": 0.243, "mean_absolute_difference_as_percent_of_the_mean_size": 31.1, "mean_absolute_difference_in_changes_between_members_as_percent_of_their_mean_size": 5.6}, "RPBE against r²SCAN+rVV10": {"on_each_member's_sign": {"agree": 3, "disagree": 0}, "on_each_pair's_order": {"agree": 3, "disagree": 0}, "mean_difference": 0.363, "mean_absolute_difference_as_percent_of_the_mean_size": 46.4, "mean_absolute_difference_in_changes_between_members_as_percent_of_their_mean_size": 50.0}}}, {"quantity": "the adsorption energy, in eV", "methods_and_checks": ["Plane-wave PAW DFT on slabs in the DFT code, with no zero-point terms. A learned potential proposed the structures, r²SCAN+rVV10 converged them, and any other method is a single point on those. Where 17 saddles from the same search were set against experiments, mostly for small molecules on silicon and metals, r²SCAN+rVV10's energy from the gas was off by 0.38 eV on average (70% of their mean size), and too low in 16. Against seven measured activation energies of eliminations from silanes, halodisilanes and germanes in the gas, r²SCAN+rVV10 with zero-point terms was off by 0.18 eV on average (8%), and missed our mark on the changes between like reactions (0.28 eV off, or about 100% of their mean size). On those molecules ωB97M-V (7%) and CCSD(T) (5%) met our marks. The highest step of one atom's removal didn't predict the measured activation energies of eight whole etches of Si and SiO₂, and missed our mark. Three of those, all by halogens or their atoms, had a stage for which no path to a stable product was found, and the other five were off by 0.8 eV on average (about 80%). RPBE has no dispersion term, so can put a state that dispersion binds, as it does a large adsorbed molecule, far too high. The methods' agreement is therefore also counted without it. A value “on a cluster” is a hybrid's on the slab, corrected to the named method on a cluster that is cut from it, and so isn't independent of that hybrid's."], "members": [{"member": "HCl", "note": "Its own record lists a doubt. It counts from a form of the surface 0.24 eV below the prepared one.", "CCSD(T) on a cluster": -0.26, "HSE06-D3(BJ)": -0.33, "rev-vdW-DF2": -0.29, "RPBE": 0.0, "ωB97M-V": -0.27}, {"member": "HF", "note": "Its own record lists a doubt. It counts from a form of the surface 0.24 eV below the prepared one.", "r²SCAN+rVV10": -0.65, "CCSD(T) on a cluster": -0.5, "HSE06-D3(BJ)": -0.53, "rev-vdW-DF2": -0.53, "RPBE": -0.17, "ωB97M-V": -0.53}, {"member": "H₂O", "note": "Its own record lists a doubt. It counts from a form of the surface 0.13 eV below the prepared one. ", "r²SCAN+rVV10": -0.7, "CCSD(T) on a cluster": -0.61, "HSE06-D3(BJ)": -0.65, "rev-vdW-DF2": -0.64, "RPBE": -0.28, "ωB97M-V": -0.63}]}, {"quantity": "the reaction energy, in eV", "methods_and_checks": ["Plane-wave PAW DFT on slabs in the DFT code, with no zero-point terms. A learned potential proposed the structures, r²SCAN+rVV10 converged them, and any other method is a single point on those. Where 17 saddles from the same search were set against experiments, mostly for small molecules on silicon and metals, r²SCAN+rVV10's energy from the gas was off by 0.38 eV on average (70% of their mean size), and too low in 16. Against seven measured activation energies of eliminations from silanes, halodisilanes and germanes in the gas, r²SCAN+rVV10 with zero-point terms was off by 0.18 eV on average (8%), and missed our mark on the changes between like reactions (0.28 eV off, or about 100% of their mean size). On those molecules ωB97M-V (7%) and CCSD(T) (5%) met our marks. The highest step of one atom's removal didn't predict the measured activation energies of eight whole etches of Si and SiO₂, and missed our mark. Three of those, all by halogens or their atoms, had a stage for which no path to a stable product was found, and the other five were off by 0.8 eV on average (about 80%). RPBE has no dispersion term, so can put a state that dispersion binds, as it does a large adsorbed molecule, far too high. The methods' agreement is therefore also counted without it. A value “on a cluster” is a hybrid's on the slab, corrected to the named method on a cluster that is cut from it, and so isn't independent of that hybrid's."], "members": [{"member": "HCl", "note": "Its own record lists a doubt. It counts from a form of the surface 0.24 eV below the prepared one. It's to the lowest product found. The path's own is -0.70 eV in r²SCAN+rVV10. ", "r²SCAN+rVV10": -0.83, "CCSD(T) on a cluster": -0.73, "HSE06-D3(BJ)": -0.86, "rev-vdW-DF2": -0.82, "RPBE": -0.84, "ωB97M-V": -0.8}, {"member": "HF", "note": "Its own record lists a doubt. It counts from a form of the surface 0.24 eV below the prepared one.", "r²SCAN+rVV10": -1.38, "CCSD(T) on a cluster": -1.32, "HSE06-D3(BJ)": -1.3, "rev-vdW-DF2": -1.3, "RPBE": -1.24, "ωB97M-V": -1.32}, {"member": "H₂O", "note": "Its own record lists a doubt. It's to the lowest product found. The path's own is -1.38 eV in r²SCAN+rVV10, from a higher form of the surface. This value counts from a form of the surface 0.24 eV below the prepared one in r²SCAN+rVV10. ", "r²SCAN+rVV10": -1.32, "CCSD(T) on a cluster": -1.21, "HSE06-D3(BJ)": -1.32, "rev-vdW-DF2": -1.28, "RPBE": -1.1, "ωB97M-V": -1.25}], "agreement": {"margin": 0.03, "all methods but CCSD(T) on a cluster and RPBE": {"on_each_member's_sign": {"agree": 3, "disagree": 0}, "on_each_pair's_order": {"agree": 2, "disagree": 0, "too_close_to_tell": 1}}, "all methods": {"on_each_member's_sign": {"agree": 3, "disagree": 0}, "on_each_pair's_order": {"agree": 2, "disagree": 0, "too_close_to_tell": 1}}, "HSE06-D3(BJ) against r²SCAN+rVV10": {"on_each_member's_sign": {"agree": 3, "disagree": 0}, "on_each_pair's_order": {"agree": 2, "disagree": 0, "too_close_to_tell": 1}, "mean_difference": 0.0167, "mean_absolute_difference_as_percent_of_the_mean_size": 3.1, "mean_absolute_difference_in_changes_between_members_as_percent_of_their_mean_size": 20.0}, "rev-vdW-DF2 against r²SCAN+rVV10": {"on_each_member's_sign": {"agree": 3, "disagree": 0}, "on_each_pair's_order": {"agree": 2, "disagree": 0, "too_close_to_tell": 1}, "mean_difference": 0.0433, "mean_absolute_difference_as_percent_of_the_mean_size": 3.7, "mean_absolute_difference_in_changes_between_members_as_percent_of_their_mean_size": 12.7}, "ωB97M-V against r²SCAN+rVV10": {"on_each_member's_sign": {"agree": 3, "disagree": 0}, "on_each_pair's_order": {"agree": 3, "disagree": 0}, "mean_difference": 0.0533, "mean_absolute_difference_as_percent_of_the_mean_size": 4.5, "mean_absolute_difference_in_changes_between_members_as_percent_of_their_mean_size": 7.3}, "CCSD(T) on a cluster against r²SCAN+rVV10": {"on_each_member's_sign": {"agree": 3, "disagree": 0}, "on_each_pair's_order": {"agree": 3, "disagree": 0}, "mean_difference": 0.09, "mean_absolute_difference_as_percent_of_the_mean_size": 7.6, "mean_absolute_difference_in_changes_between_members_as_percent_of_their_mean_size": 9.1}, "RPBE against r²SCAN+rVV10": {"on_each_member's_sign": {"agree": 3, "disagree": 0}, "on_each_pair's_order": {"agree": 3, "disagree": 0}, "mean_difference": 0.117, "mean_absolute_difference_as_percent_of_the_mean_size": 10.5, "mean_absolute_difference_in_changes_between_members_as_percent_of_their_mean_size": 41.8}}}]}